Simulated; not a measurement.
{"formula": "Bi2O2Se", "space_group": "I4/mmm", "property": "core-level binding energy in X-ray photoemission", "of": {"line": "Bi 4f7/2"}, "method": {"name": "HSE06 without the valence electrons' spin–orbit coupling, with a core electron taken out of one atom in a supercell of 45 atoms, and the valence electrons relaxed (ΔSCF)", "program": "dft", "known_error": "In our tests without moments, this calculation in HSE06 put 15 measured lines of elements past Ti too low by 0.4 to 2.8 eV, so only differences between one element's crystals should be set against measurements."}, "notes": ["The hole leaves the supercell charged. The DFT code adds 0.20 eV for its periodic images, with the electrons' permittivity of 9.2 to 11.8 that it gives in r²SCAN.", "Counted from the valence band's top, an energy tells as much of that top as of the atom's charge, and a spectrum that is counted from the Fermi level would lie higher.", "The energies are the calculation's own, with no measured line to set their scale. In the supercell, the DFT code's search for a lower state of the electrons was off. Satellites, vibrations and surfaces are left out.", "The remaining notes are on the crystal's structure and ground state.", "Without spin–orbit coupling, the gap in r²SCAN of a compound of Pb, Bi or Po can be far wider than the real one, as it is in PbTe and Bi₂Te₃.", "With spin–orbit coupling a gap in r²SCAN is usually too narrow, so it needn't be nearer the real one than the gap without."], "structure": {"cell": {"a": 3.893, "c": 12.287}, "sites": [["Bi", "4e", 0, 0, 0.3524], ["O", "4d", 0, 0.5, 0.25], ["Se", "2a", 0, 0, 0]], "relaxed_in": "r²SCAN", "starting_structure": "a calculated one from the Materials Project"}, "values": {"binding_energy_from_the_valence_band_top_eV": 156.41, "counted_from": "the valence band's top"}, "measured": ["The measured binding energy of the core level of its Bi atoms is 157.94 eV, for the 4f7/2 line, counted from the valence band's top, by x-ray photoemission, on a film (Zhang et al., arXiv:2408.02182, 2024)."], "ground_state": {"method": "r²SCAN", "program": "dft", "energy_above_hull_meV_per_atom": 0, "magnetic_order": "none"}, "notes_on_the_results": {"notes": ["The same calculation in plain r²SCAN gives 157.85 eV. Part of that difference is the core's own, and alike in all of the element's crystals."]}, "run_times": {"this_property": ["HSE06 single point (5 atoms, 72 k-points): 7 s on 16 vCPUs (AMD EPYC).", "r²SCAN DFPT permittivity and Born charges with their ground state (5 atoms, 400 k-points, further k-points of its own for the field's response): 13 s on 16 vCPUs (AMD EPYC).", "pydefect, image-charge correction: 2 s on 4 vCPUs (AMD EPYC).", "HSE06 ΔSCF core-level binding energy from a ground state and a spin-polarised core-hole run (45 atoms, 2×2×2 k-mesh): 13 min on 16 vCPUs (AMD EPYC).", "r²SCAN single point (5 atoms, 72 k-points): 6 s on 4 vCPUs (AMD EPYC).", "r²SCAN ΔSCF core-level binding energy from a ground state and a spin-polarised core-hole run (45 atoms, 2×2×2 k-mesh): 39 s on 16 vCPUs (AMD EPYC).", "Together these used 3.8 vCPU-hours."]}}